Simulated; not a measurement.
{"fragment": "NH2", "formula": "H2N", "covered_by": "C6H6*, 3 in the cell, or 1.7 a nm²", "abbreviations": {"C6H6": "benzene, C6H6"}, "face": "Mo(110)", "about": "Part of a network of reactions for the thermal atomic layer deposition of Mo on itself. The slab was cut from the crystal at rev-vdW-DF2's lattice (a = 3.149 Å), and is 6.7 Å thick, with its lowest 50% of atoms held. In rev-vdW-DF2's tests of this slab with Cl, CO and an adatom, a finer k-mesh than the energies' moved an energy of adsorption by up to 0.03 eV (1.5%), a wider cell (where the site was the same) by 0.02 eV (0.8%), and more held layers by 0.02 eV (0.9%), where the percentages are of those energies' mean size. ", "method": "Plane-wave PAW DFT in our DFT code. rev-vdW-DF2 made the structures and vibrations, from starts that learned potentials proposed, and r²SCAN+rVV10, optB88-vdW and RPBE are single points on those structures. optB88-vdW is close kin to rev-vdW-DF2, so their agreement shows little. RPBE has no dispersion, so it binds large fragments too weakly, to the slab and to each other. A star marks what is adsorbed. Energies are electronic, with no zero-point energy unless they say so. PET-MAD ran with D3 dispersion. The slab is Mo100, with its lowest 50 atoms held, in a cell of 1.75 nm² by 22.5 Å, with a dipole correction. Its k-mesh is 2×2 shifted for structures and 3×3 for energies, which are extrapolated from a Gaussian smearing of 0.2 eV. Each energy had a search for lower electronic states. rev-vdW-DF2's also tested for a magnet, and the other methods have spin only where it found one. In a bond or a structure the slab's atoms are marked (s) and the layer's (l), and z is from the slab's highest atom under the layer alone. Atoms count as bonded within 1.22 times the sum of their covalent radii plus 0.1 Å, and hollows of different stacking aren't told apart. Wavenumbers are with the slab held still, so by the reduced mass the stretch of a bond to one of its atoms is too low, by up to about half where that atom is much the lighter. The layer is held still too, so the stretch of a heavy atom's bond to one of its light atoms can be several times too low. The layer's copies are spectators, and whatever the equation names is added to them. Every structure has that same count, which stay whole on the slab but are arranged anew, and its energy is taken against the layer alone, as its own search arranged it, which needn't be the lowest way. What is added can squeeze the spectators into the rest of a small cell, which can cost more than on a wide face at this coverage. Only a metal atom that is added, bare or in a complex, may bond to spectators, and not if one of its ligands is their like. Any other bond to one counts as another species, and so as another step. Whether such a layer would form, or last at a process's temperature, isn't tested here.", "the_layer_alone_in_rev-vdW-DF2": {"copies_by_their_bonds": {"C to 1 Mo (×3); C to 2 Mo (×2); C to 3 Mo": 3}}, "known_errors": ["Against 9 binding energies of H, O and small molecules on Ru, Rh and Ir, derived from measurements, the mean absolute error was 0.33 eV (29% of the mean size) in rev-vdW-DF2, 0.49 (43%) in r²SCAN+rVV10, 0.33 (29%) in optB88-vdW and 0.29 (25%) in RPBE. In rev-vdW-DF2, all of them were too strong. RPBE's error is mostly that of NH₃ and two alkanes, which it binds too weakly or not at all. In rev-vdW-DF2, 7 differences between them of over 0.2 eV (0.61 on average) were 25% off, and 100% had the right sign. So rev-vdW-DF2 missed our pass mark (0.2 eV and 25%, with differences under 50% off and 85% right in sign). Trends between faces are barely tested. No measured case had a halogen, a precursor or a large ligand, or was on Mo or a compound.", "That check is of clean faces. Among spectators only two values were checked, water's binding among O on Ru and CO's barrier to burning among O on Rh (with 0.44 of a layer, against the measured 0.5), and the mean absolute error was 0.18 eV (20% of the mean size) in rev-vdW-DF2, 0.33 (37%) in r²SCAN+rVV10, 0.18 (21%) in optB88-vdW and 0.27 (30%) in RPBE. These are too few for a pass.", "A lower arrangement may exist. A fragment that is no step's reactant has seldom had such a start.", "Of 161 random states and tops on covered faces, a search twice as long from another seed found one lower by over 0.1 eV for 29 (18%), by 1.12 eV at most, and only a higher one for 25. It found one for 1 of the 2 that had none.", "In 14 random cases with no spin in the narrower cells, VASP's r²SCAN+rVV10 gave the saddles' heights over their two ends within 0.008 eV of this program's on average (1.0% of their mean size), and 0.04 eV at worst."], "search": "The learned potential PET-MAD relaxed 69 starts, and then 32 changes to the lowest. Some were set aside, as it bonded to a spectator (5 starts). Another learned potential relaxed the lowest again. DFT relaxed 4 of the proposed structures.", "reaction": "NH3(g) → NH2* + 0.5 H2(g)", "its_energy_eV": {"covered": {"rev-vdW-DF2": -1.16, "r²SCAN+rVV10": -1.22, "optB88-vdW": -1.18, "RPBE": -0.47, "range": "0.75 eV, 74% of their mean size (0.06 eV without RPBE)", "signs": "agree"}, "clean": {"rev-vdW-DF2": -1.24, "r²SCAN+rVV10": -1.3, "optB88-vdW": -1.27, "RPBE": -0.73}}, "rise_from_the_clean_face_eV": {"rev-vdW-DF2": 0.08, "r²SCAN+rVV10": 0.08, "optB88-vdW": 0.08, "RPBE": 0.26, "range": "0.18 eV, 144% of their mean size (0.00 eV without RPBE)", "signs": "agree"}, "in_rev-vdW-DF2": {"bonded": "N to 2 Mo", "bonded_on_the_clean_face": "N to 2 Mo", "bonds_to_the_slab_Å": {"N1–Mo(s)": [2.18, 2.18]}, "own_bonds_Å": {"N1–H2": 1.02, "N1–H3": 1.02}, "bader_charge_e": -0.53, "bader_charges_e": {"N1": -1.2, "H2": 0.33, "H3": 0.34}, "work_function_eV": {"the_layer_alone": 3.73, "with_it": 3.68}, "wavenumbers_cm-1": "164 299 460 579 621 652 1476 3315 3391", "to_the_nearest_spectators_Å": ["H2–H(l) 2.13", "H3–H(l) 2.15", "H2–H(l) 2.64"], "structure_Å": "N1 0.00 0.00 1.63; H2 0.06 -0.83 2.23; H3 -0.02 0.83 2.23; Mo(s) -1.33 0.05 -0.09; Mo(s) 1.37 0.00 -0.07; H(l) 1.63 -2.17 2.72; H(l) -1.64 2.17 2.70; H(l) -1.32 -3.07 2.43"}, "notes": ["Some of the clean face's values are from a cell of another width."], "run_times": ["a search for a fragment's layers with the learned potential PET-MAD (172 atoms): 2,164 s on 16 vCPUs (Intel Xeon).", "anneals by molecular dynamics, and relaxations with a learned potential, and not DFT (136 atoms): 90 s on one shared H100.", "relaxations with a learned potential, and not DFT, 2 runs (136 to 139 atoms): 2 s each on one shared H100.", "rev-vdW-DF2 relaxation of a slab in our DFT code, 9 runs (136 to 139 atoms): 226 to 574 s each on 16 vCPUs (AMD EPYC, Intel Xeon).", "rev-vdW-DF2 single point on a slab in our DFT code, with a search for lower electronic states, 4 runs (136 to 139 atoms): 117 to 1,660 s each on 16 vCPUs (AMD EPYC, Intel Xeon).", "a search for a fragment's poses with the learned potential PET-MAD (103 atoms): 84 s on 16 vCPUs (AMD EPYC).", "a search for a fragment's poses among spectators with the learned potential PET-MAD (139 atoms): 286 s on 16 vCPUs (AMD EPYC).", "r²SCAN+rVV10 single point on a slab in our DFT code, with a search for lower electronic states, 2 runs (136 to 139 atoms): 258 to 308 s each on 16 vCPUs (AMD EPYC).", "optB88-vdW single point on a slab in our DFT code, with a search for lower electronic states, 2 runs (136 to 139 atoms): 215 to 295 s each on 16 vCPUs (Intel Xeon).", "RPBE single point on a slab in our DFT code, with a search for lower electronic states, 2 runs (136 to 139 atoms): 91 to 233 s each on 16 vCPUs (AMD EPYC, Intel Xeon).", "rev-vdW-DF2 force constants of an adsorbate by finite differences in our DFT code (139 atoms): 1,215 s on 16 vCPUs (Intel Xeon)."]}